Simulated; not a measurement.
{"formula": "BaCuTeF", "space_group": "P4/nmm", "property": "lattice thermal conductivity", "of": {"temperature_K": 300}, "method": {"name": "harmonic phonons by finite displacements in r²SCAN", "program": "Our DFT code for the forces and phonopy 4.13 for the interpolation, with our own scripts for the force constants and sums", "known_error": "In our tests of r²SCAN, 11 of 136 crystals with a measured structure had an imaginary mode, and in 7 crystals whose lowest mode was at 20i to 73i cm⁻¹, VASP's lay within 9 cm⁻¹ of it."}, "notes": ["The values leave out spin–orbit coupling.", "The remaining notes are on the crystal's structure and ground state.", "r²SCAN puts Cu's and Ag's filled d levels too high, so such a compound's gap is typically 0.6 to 1.1 eV too narrow, and can close.", "With spin–orbit coupling a gap in r²SCAN is usually too narrow, so it needn't be nearer the real one than the gap without."], "caution": "Some of these results are doubtful; see the notes after them.", "values": {"conductivity_W_per_m_K": null}, "structure": {"origin_choice": 2, "cell": {"a": 4.422, "c": 9.415}, "sites": [["Ba", "2c", 0.25, 0.25, 0.3433], ["Cu", "2a", 0.75, 0.25, 0], ["Te", "2c", 0.25, 0.25, 0.8401], ["F", "2b", 0.75, 0.25, 0.5]], "relaxed_in": "r²SCAN", "starting_structure": "a calculated one from the Materials Project"}, "ground_state": {"method": "r²SCAN", "program": "our DFT code", "energy_above_hull_meV_per_atom": 0, "magnetic_order": "none"}, "notes_on_the_results": {"notes": ["No conductivity was calculated, since the Boltzmann equation needs every phonon to be real.", "There are imaginary modes at 2 of the 8 wavevectors that were calculated. The lowest calculated mode is 32i cm⁻¹ at Z. It has 49% of its kinetic energy on Cu, 35% on Te and 14% on Ba, and moves the atoms mostly perpendicular to c. Cu moves furthest. So the crystal would distort at 0 K, unless zero-point motion prevents it. Heat can make such a structure stable, which harmonic phonons can't show."]}, "run_times": {"this_property": ["Our DFT code, r²SCAN single point, 9 runs (8 atoms, 128 k-points): 15 to 28 s each on 4 vCPUs (AMD EPYC), summing to 3.4 min.", "Our DFT code, r²SCAN single point, 24 runs: from 15 s (16 atoms, 64 k-points) to 42 s (32 atoms, 32 k-points) on 16 vCPUs (AMD EPYC), summing to 9.2 min.", "Our DFT code, r²SCAN DFPT permittivity and Born charges with their ground state (8 atoms, 128 k-points, further k-points of its own for the field's response): 32 s on 16 vCPUs (AMD EPYC).", "phonopy, phonon spectrum and thermal properties from given force constants (8 atoms): 2 s on 4 vCPUs (AMD EPYC).", "phonopy, phonon density of states from given force constants (8 atoms): 1 s on 4 vCPUs (AMD EPYC).", "Together these used 2.8 vCPU-hours."]}}